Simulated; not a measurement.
{"formula": "BaHf(BO3)2", "space_group": "R-3c", "property": "electric field gradients and quadrupole couplings", "method": {"name": "r²SCAN", "program": "dft", "known_error": "In our tests on 74 crystals, 83 quadrupole couplings of various elements lay typically 10% from the measured ones, and within 25% four times in five, though small ones can be far off."}, "notes": ["The gradients are for atoms at rest. Vzz is the tensor's principal value of largest size. A coupling is the size of eQVzz/h, for the isotope's tabulated quadrupole moment Q (Stone, IAEA, INDC(NDS)-0833, 2021).", "Spin–orbit coupling is left out, which can move the gradients at and beside Hf. In our tests it moved some heavy elements' by next to nothing, and Bi's in Bi₂Se₃ by over half.", "The remaining notes are on the crystal's structure and ground state.", "The gap in r²SCAN is typically 20 to 30% too narrow, by our tests."], "caution": "Some of these results are doubtful; see the notes after them.", "structure": {"cell": {"a": 5.155, "c": 33.951}, "sites": [["Ba", "6a", 0, 0, 0.25], ["Hf", "6b", 0, 0, 0], ["B", "12c", 0, 0, 0.1312], ["O", "36f", 0.0334, 0.4594, 0.2971]], "relaxed_in": "r²SCAN", "starting_structure": "a measured one from the Crystallography Open Database"}, "values": {"sites": {"Ba": {"Vzz_1e21_V_per_m2": 1.21, "asymmetry": 0.0, "isotope": "137Ba", "quadrupole_coupling_size_MHz": 6.91, "highest_NQR_line_MHz": 3.45}, "Hf": {"Vzz_1e21_V_per_m2": -1.27, "asymmetry": 0.0, "isotope": "177Hf", "quadrupole_coupling_size_MHz": 103, "highest_NQR_line_MHz": 22.1}, "B": {"Vzz_1e21_V_per_m2": 2.72, "asymmetry": 0.0, "Vzz_axis": "along c", "isotope": "11B", "quadrupole_coupling_size_MHz": 2.67, "highest_NQR_line_MHz": 1.33}, "O": {"Vzz_1e21_V_per_m2": -5.61, "asymmetry": 0.93, "isotope": "17O", "quadrupole_coupling_size_MHz": 3.47, "highest_NQR_line_MHz": 0.929}}}, "ground_state": {"method": "r²SCAN", "program": "dft", "energy_above_hull_meV_per_atom": 0, "magnetic_order": "none"}, "notes_on_the_results": {"notes": ["By Löwdin's projections, B's p orbital along the axis of Vzz holds 0.52 electrons, and the two across it 0.64 each on average. These counts move charge from anions to cations, so they compare only between sites with like neighbours, and to about 0.03 electron. So small an imbalance says little about the gradient.", "Where the asymmetry is near 1, Vzz's sign and axis say little.", "The remaining notes are on the crystal's structure and ground state.", "The crystal's relaxation began in space group R3c with 20 atoms in the primitive cell, and ended within 0.03 Å of the higher symmetry of space group R-3c."]}, "run_times": {"this_property": ["r²SCAN single point with electric field gradients (20 atoms, 196 k-points): 15 s on 4 vCPUs (AMD EPYC).", "r²SCAN single point (20 atoms, 196 k-points): 50 s on 4 vCPUs (Intel Xeon).", "Together these used 4.3 vCPU-minutes."]}}